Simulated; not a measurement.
{"formula": "C6H10N4O4", "space_group": "P-1", "property": "orbital make-up of the electronic states", "method": {"name": "r²SCAN+rVV10, with Löwdin's projections of the states", "program": "our DFT code", "known_error": "In our tests on 61 crystals, our DFT code and VASP agreed within 0.05 eV on a centre and 1 point on a share nine times in ten, but another choice of orbitals often changes a share by 10 to 60% of itself, and typically moves a centre by 0.1 eV, or by 0.3 for an early metal's d and 0.7 for a metal's p."}, "notes": ["Our DFT code projects the states on free atoms' orbitals, made orthogonal by Löwdin's method, and our own script averages over energy, so counts and shares are approximate.", "A shell's centre is the mean energy of the middle 80% of its filled states, over all its element's atoms, and its marks are the means around their 10% and 90% points. Its count includes its share of the bonds, so a formally empty shell has one too.", "Energies are from the valence-band top, and states are counted down to −12 eV. A shell may have gaps between its marks, so its centre is a mean and needn't be a level. Weight in a distant band can pull a mark far out, and the centre too.", "The shares of the highest filled and the lowest empty state are means over any states that are degenerate with them. Those within 0.3 eV can differ, since a flatter band nearby can outweigh that state.", "The rest of the states lies in shells that aren't named, such as most elements' outer s, or in no orbital, as between the atoms.", "The remaining notes are on the crystal's structure and ground state.", "In a crystal of molecules, the gap in r²SCAN+rVV10 was typically 35 to 45% narrower than by G₀W₀ in our tests."], "caution": "Some of these results are doubtful; see the notes after them.", "structure": {"cell": {"a": 6.312, "b": 7.352, "c": 10.438, "alpha": 74.04, "beta": 87.91, "gamma": 67.26}, "sites": [["C", "2i", 0.0397, 0.2876, 0.0974], ["C", "2i", 0.1753, 0.1319, 0.9159], ["C", "2i", 0.232, 0.6849, 0.0739], ["C", "2i", 0.2768, 0.294, 0.4916], ["C", "2i", 0.3497, 0.7755, 0.6138], ["C", "2i", 0.3685, 0.7972, 0.3785], ["H", "2i", 0.086, 0.8199, 0.2239], ["H", "2i", 0.1702, 0.8791, 0.5868], ["H", "2i", 0.1963, 0.4519, 0.4277], ["H", "2i", 0.2095, 0.2835, 0.5897], ["H", "2i", 0.2344, 0.1946, 0.4458], ["H", "2i", 0.3166, 0.5583, 0.9182], ["H", "2i", 0.3789, 0.1136, 0.0716], ["H", "2i", 0.3588, 0.6223, 0.6679], ["H", "2i", 0.4284, 0.8296, 0.6787], ["H", "2i", 0.4808, 0.7842, 0.2959], ["O", "2i", 0.0791, 0.3303, 0.196], ["O", "2i", 0.1592, 0.8359, 0.3622], ["O", "2i", 0.3339, 0.0308, 0.8605], ["O", "2i", 0.4308, 0.6253, 0.1205], ["N", "2i", 0.0489, 0.7955, 0.1327], ["N", "2i", 0.1799, 0.6498, 0.9592], ["N", "2i", 0.211, 0.1751, 0.0309], ["N", "2i", 0.4748, 0.7684, 0.4942]], "relaxed_in": "r²SCAN+rVV10", "starting_structure": "a measured one from the Crystallography Open Database"}, "values": {"filled_shells": {"C 2p": {"electrons_per_atom": 2.2, "centre_eV": -5.49, "lower_mark_eV": -9.2, "upper_mark_eV": -3.4}, "H 1s": {"electrons_per_atom": 0.6, "centre_eV": -5.49, "lower_mark_eV": -9.3, "upper_mark_eV": -2.3}, "O 2p": {"electrons_per_atom": 4.6, "centre_eV": -3.24, "lower_mark_eV": -6.7, "upper_mark_eV": -0.9}, "N 2p": {"electrons_per_atom": 3.4, "centre_eV": -5.48, "lower_mark_eV": -10.7, "upper_mark_eV": -1.0}}, "shares_within_0.3_eV_of_the_valence_band_top_percent": {"N 2p": 44, "O 2p": 31, "H 1s": 14, "C 2p": 9, "the rest": 2}, "shares_within_0.3_eV_of_the_conduction_band_bottom_percent": {"C 2p": 52, "O 2p": 26, "N 2p": 14, "H 1s": 1, "the rest": 8}, "shares_of_the_highest_filled_state_percent": {"N 2p": 44, "O 2p": 31, "H 1s": 13, "C 2p": 10, "the rest": 2}, "shares_of_the_lowest_empty_state_percent": {"C 2p": 51, "O 2p": 26, "N 2p": 12, "H 1s": 1, "the rest": 9}}, "ground_state": {"method": "r²SCAN+rVV10", "program": "our DFT code", "energy_above_hull_meV_per_atom": 109, "magnetic_order": "none"}, "notes_on_the_results": {"notes": ["What a shell has below the lowest energy that is counted, as in the 2s bands of N, O and F, is left out, so its count can be short. That limit may run through a band here, so the marks and centres of N 2p may depend on it.", "The remaining notes are on the crystal's structure and ground state.", "Its volume ends 6% smaller than in the measured structure from which it began. The calculation leaves out thermal and zero-point expansion.", "Learned potentials relaxed some other structures of this formula and put them higher, and DFT didn't calculate them, so one may still be lower."]}, "run_times": {"this_property": ["Our DFT code, r²SCAN+rVV10 single point with density of states (48 atoms, 60 k-points, 540-point k-mesh for the density of states): 2.3 min on 16 vCPUs (Intel Xeon)."]}}